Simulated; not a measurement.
{"series": "Ions by the loss of Cl from Si(vinyl)Clₙ, in the gas", "what_changes": "the number of Cl ligands, n", "about": "These values are gathered from the members' own records, and the series may have further members that aren't given here. A pair of members is compared in the methods that have both. The methods disagree on it if two put it in opposite orders, each by more than any stated margin, and it's otherwise too close to tell if one is within that margin. Signs are counted likewise. A percentage is null where the mean size is within the margin. Agreement between methods doesn't show that they're right.", "quantities": [{"quantity": "the threshold at 0 K of dissociative attachment, with the electron on what is lost, in eV", "methods_and_checks": ["A threshold is the least energy that an electron has to bring for the parts at rest, with no barrier or resonance calculated, and a negative one means that the step gives out energy. Single points in PySCF, in a triple-zeta basis with diffuse functions (quadruple zeta for CCSD(T)), on ωB97X-D3(BJ) structures, with a shared spin–orbit shift and, unless the value is vertical, zero-point energy. A member may never have been made. Each ion has the lowest form that any start reached. Other isomers weren't searched for, and may lie lower. Thresholds of attachment aren't checked against measurements."], "members": [{"member": "e⁻ + Si(vinyl)Cl → Si(vinyl) + Cl⁻", "ωB97M-V": 1.02, "PBE0-D3(BJ)": 0.94, "r²SCAN-D4": 0.86, "B2GP-PLYP-D3(BJ)": 1.0, "CCSD(T)": 0.97}, {"member": "e⁻ + Si(vinyl)Cl2 → Si(vinyl)Cl + Cl⁻", "ωB97M-V": -0.47, "PBE0-D3(BJ)": -0.12, "r²SCAN-D4": -0.02, "B2GP-PLYP-D3(BJ)": -0.28, "CCSD(T)": -0.35}, {"member": "e⁻ + Si(vinyl)Cl3 → Si(vinyl)Cl2 + Cl⁻", "ωB97M-V": 1.24, "PBE0-D3(BJ)": 1.1, "r²SCAN-D4": 1.03, "B2GP-PLYP-D3(BJ)": 1.17, "CCSD(T)": 1.23}], "agreement": {"margin": 0.05, "all methods": {"on_each_member's_sign": {"agree": 2, "disagree": 0, "too_close_to_tell": 1}, "on_each_pair's_order": {"agree": 3, "disagree": 0}}, "PBE0-D3(BJ) against ωB97M-V": {"on_each_member's_sign": {"agree": 3, "disagree": 0}, "on_each_pair's_order": {"agree": 3, "disagree": 0}, "mean_difference": 0.0433, "mean_absolute_difference_as_percent_of_the_mean_size": 20.9, "mean_absolute_difference_in_changes_between_members_as_percent_of_their_mean_size": 28.7}, "r²SCAN-D4 against ωB97M-V": {"on_each_member's_sign": {"agree": 2, "disagree": 0, "too_close_to_tell": 1}, "on_each_pair's_order": {"agree": 3, "disagree": 0}, "mean_difference": 0.0267, "mean_absolute_difference_as_percent_of_the_mean_size": 30.0, "mean_absolute_difference_in_changes_between_members_as_percent_of_their_mean_size": 38.6}, "B2GP-PLYP-D3(BJ) against ωB97M-V": {"on_each_member's_sign": {"agree": 3, "disagree": 0}, "on_each_pair's_order": {"agree": 3, "disagree": 0}, "mean_difference": 0.0333, "mean_absolute_difference_as_percent_of_the_mean_size": 10.3, "mean_absolute_difference_in_changes_between_members_as_percent_of_their_mean_size": 15.2}, "CCSD(T) against ωB97M-V": {"on_each_member's_sign": {"agree": 3, "disagree": 0}, "on_each_pair's_order": {"agree": 3, "disagree": 0}, "mean_difference": 0.02, "mean_absolute_difference_as_percent_of_the_mean_size": 6.6, "mean_absolute_difference_in_changes_between_members_as_percent_of_their_mean_size": 9.9}}}, {"quantity": "the threshold at 0 K of dissociative ionisation, in eV", "methods_and_checks": ["A threshold is the least energy that an electron has to bring for the parts at rest, with no barrier or resonance calculated, and a negative one means that the step gives out energy. Single points in PySCF, in a triple-zeta basis with diffuse functions (quadruple zeta for CCSD(T)), on ωB97X-D3(BJ) structures, with a shared spin–orbit shift and, unless the value is vertical, zero-point energy. A member may never have been made. Each ion has the lowest form that any start reached. Other isomers weren't searched for, and may lie lower. The check that follows covers only the members that are marked as within it. On 16 measured thresholds of dissociative ionisation (of halomethanes, three hydrides and three carbonyls), ωB97M-V is off by a mean of 0.25 eV (2.1%), which passes the limit of 3% that was set beforehand, as do its trends."], "members": [{"member": "e⁻ + Si(vinyl)Cl → Si(vinyl)⁺ + Cl + 2 e⁻", "ωB97M-V": 11.18, "PBE0-D3(BJ)": 11.32, "r²SCAN-D4": 11.4, "B2GP-PLYP-D3(BJ)": 11.24, "CCSD(T)": 11.3}, {"member": "e⁻ + Si(vinyl)Cl2 → Si(vinyl)Cl⁺ + Cl + 2 e⁻", "ωB97M-V": 11.66, "PBE0-D3(BJ)": 11.75, "r²SCAN-D4": 11.79, "B2GP-PLYP-D3(BJ)": 11.65, "CCSD(T)": 11.76}, {"member": "e⁻ + Si(vinyl)Cl3 → Si(vinyl)Cl2⁺ + Cl + 2 e⁻", "ωB97M-V": 11.8, "PBE0-D3(BJ)": 11.79, "r²SCAN-D4": 11.81, "B2GP-PLYP-D3(BJ)": 11.73, "CCSD(T)": 11.86}], "agreement": {"margin": 0.05, "all methods": {"on_each_member's_sign": {"agree": 3, "disagree": 0}, "on_each_pair's_order": {"agree": 2, "disagree": 0, "too_close_to_tell": 1}}, "PBE0-D3(BJ) against ωB97M-V": {"on_each_member's_sign": {"agree": 3, "disagree": 0}, "on_each_pair's_order": {"agree": 2, "disagree": 0, "too_close_to_tell": 1}, "mean_difference": 0.0733, "mean_absolute_difference_as_percent_of_the_mean_size": 0.7, "mean_absolute_difference_in_changes_between_members_as_percent_of_their_mean_size": 24.2}, "r²SCAN-D4 against ωB97M-V": {"on_each_member's_sign": {"agree": 3, "disagree": 0}, "on_each_pair's_order": {"agree": 2, "disagree": 0, "too_close_to_tell": 1}, "mean_difference": 0.12, "mean_absolute_difference_as_percent_of_the_mean_size": 1.0, "mean_absolute_difference_in_changes_between_members_as_percent_of_their_mean_size": 33.9}, "B2GP-PLYP-D3(BJ) against ωB97M-V": {"on_each_member's_sign": {"agree": 3, "disagree": 0}, "on_each_pair's_order": {"agree": 3, "disagree": 0}, "mean_difference": -0.00667, "mean_absolute_difference_as_percent_of_the_mean_size": 0.4, "mean_absolute_difference_in_changes_between_members_as_percent_of_their_mean_size": 21.0}, "CCSD(T) against ωB97M-V": {"on_each_member's_sign": {"agree": 3, "disagree": 0}, "on_each_pair's_order": {"agree": 3, "disagree": 0}, "mean_difference": 0.0933, "mean_absolute_difference_as_percent_of_the_mean_size": 0.8, "mean_absolute_difference_in_changes_between_members_as_percent_of_their_mean_size": 9.7}}}, {"quantity": "the threshold at 0 K of dissociative attachment, with the electron on what remains, in eV", "methods_and_checks": ["A threshold is the least energy that an electron has to bring for the parts at rest, with no barrier or resonance calculated, and a negative one means that the step gives out energy. Single points in PySCF, in a triple-zeta basis with diffuse functions (quadruple zeta for CCSD(T)), on ωB97X-D3(BJ) structures, with a shared spin–orbit shift and, unless the value is vertical, zero-point energy. A member may never have been made. Each ion has the lowest form that any start reached. Other isomers weren't searched for, and may lie lower. Thresholds of attachment aren't checked against measurements."], "members": [{"member": "e⁻ + Si(vinyl)Cl → Si(vinyl)⁻ + Cl", "ωB97M-V": 3.64, "PBE0-D3(BJ)": 3.28, "r²SCAN-D4": 3.16, "B2GP-PLYP-D3(BJ)": 3.47, "CCSD(T)": 3.39}, {"member": "e⁻ + Si(vinyl)Cl2 → Si(vinyl)Cl⁻ + Cl", "ωB97M-V": 2.11, "PBE0-D3(BJ)": 2.15, "r²SCAN-D4": 2.18, "B2GP-PLYP-D3(BJ)": 2.17, "CCSD(T)": 2.07}, {"member": "e⁻ + Si(vinyl)Cl3 → Si(vinyl)Cl2⁻ + Cl", "ωB97M-V": 2.42, "PBE0-D3(BJ)": 2.46, "r²SCAN-D4": 2.53, "B2GP-PLYP-D3(BJ)": 2.44, "CCSD(T)": 2.42}], "agreement": {"margin": 0.05, "all methods": {"on_each_member's_sign": {"agree": 3, "disagree": 0}, "on_each_pair's_order": {"agree": 3, "disagree": 0}}, "PBE0-D3(BJ) against ωB97M-V": {"on_each_member's_sign": {"agree": 3, "disagree": 0}, "on_each_pair's_order": {"agree": 3, "disagree": 0}, "mean_difference": -0.0933, "mean_absolute_difference_as_percent_of_the_mean_size": 5.4, "mean_absolute_difference_in_changes_between_members_as_percent_of_their_mean_size": 26.1}, "r²SCAN-D4 against ωB97M-V": {"on_each_member's_sign": {"agree": 3, "disagree": 0}, "on_each_pair's_order": {"agree": 3, "disagree": 0}, "mean_difference": -0.1, "mean_absolute_difference_as_percent_of_the_mean_size": 8.1, "mean_absolute_difference_in_changes_between_members_as_percent_of_their_mean_size": 38.6}, "B2GP-PLYP-D3(BJ) against ωB97M-V": {"on_each_member's_sign": {"agree": 3, "disagree": 0}, "on_each_pair's_order": {"agree": 3, "disagree": 0}, "mean_difference": -0.03, "mean_absolute_difference_as_percent_of_the_mean_size": 3.1, "mean_absolute_difference_in_changes_between_members_as_percent_of_their_mean_size": 15.0}, "CCSD(T) against ωB97M-V": {"on_each_member's_sign": {"agree": 3, "disagree": 0}, "on_each_pair's_order": {"agree": 3, "disagree": 0}, "mean_difference": -0.0967, "mean_absolute_difference_as_percent_of_the_mean_size": 3.5, "mean_absolute_difference_in_changes_between_members_as_percent_of_their_mean_size": 16.3}}}]}